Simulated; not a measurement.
{"formula": "Co3CrSe4", "space_group": "P-43m", "property": "orbital make-up of the electronic states", "method": {"name": "r²SCAN, with Löwdin's projections of the states", "program": "our DFT code", "known_error": "In our tests on 61 crystals, our DFT code and VASP agreed within 0.05 eV on a centre and 1 point on a share nine times in ten, but another choice of orbitals often changes a share by 10 to 60% of itself, and typically moves a centre by 0.1 eV, or by 0.3 for an early metal's d and 0.7 for a metal's p."}, "notes": ["Our DFT code projects the states on free atoms' orbitals, made orthogonal by Löwdin's method, and our own script averages over energy, so counts and shares are approximate.", "A shell's centre is the mean energy of the middle 80% of its filled states, over all its element's atoms, and its marks are the means around their 10% and 90% points. Its count includes its share of the bonds, so a formally empty shell has one too.", "Energies are from the valence-band top, and states are counted down to −12 eV, or −17 for Cr 3d and Se 4p. A shell may have gaps between its marks, so its centre is a mean and needn't be a level. Weight in a distant band can pull a mark far out, and the centre too.", "The shares of the highest filled and the lowest empty state are means over any states that are degenerate with them. Those within 0.3 eV can differ, since a flatter band nearby can outweigh that state.", "The rest of the states lies in shells that aren't named, such as most elements' outer s, or in no orbital, as between the atoms. Most metals' empty p shells aren't projected on, so their neighbours' counts and shares take in part of that weight.", "These states are calculated without spin–orbit coupling, which would split Se 4p.", "The remaining notes are on the crystal's structure and ground state.", "r²SCAN's large moments can open a gap in a chalcogenide or pnictide of Fe, Co or Ni that is really a metal, as FeSe is, though a real gap may also be over twice as wide.", "r²SCAN can choose the wrong magnetic order, or give one to a crystal that really has none.", "r²SCAN puts the magnetic metals Cr, Fe and Co too low in energy beside many of their compounds, so this crystal's energy above the hull may be too high."], "caution": "The crystal's structure or ground state is in some doubt; see the notes after the results.", "values": {"filled_shells": {"Co 3d": {"electrons_per_atom": 7.6, "centre_eV": -2.57, "lower_mark_eV": -4.7, "upper_mark_eV": -0.7}, "Cr 3d": {"electrons_per_atom": 5.1, "centre_eV": -2.22, "lower_mark_eV": -5.2, "upper_mark_eV": -0.4}, "Se 4p": {"electrons_per_atom": 4.6, "centre_eV": -3.76, "lower_mark_eV": -5.5, "upper_mark_eV": -1.3}}, "shares_within_0.3_eV_of_the_valence_band_top_percent": {"Co 3d": 44, "Se 4p": 28, "Cr 3d": 25, "the rest": 3}, "shares_within_0.3_eV_of_the_conduction_band_bottom_percent": {"Co 3d": 63, "Se 4p": 19, "Cr 3d": 13, "the rest": 5}, "shares_of_the_highest_filled_state_percent": {"Co 3d": 45, "Se 4p": 37, "Cr 3d": 15, "the rest": 2}, "shares_of_the_lowest_empty_state_percent": {"Co 3d": 63, "Se 4p": 17, "Cr 3d": 14, "the rest": 5}}, "structure": {"cell": {"a": 5.505}, "sites": [["Co", "3c", 0, 0.5, 0.5], ["Cr", "1b", 0.5, 0.5, 0.5], ["Se", "4e", 0.2465, 0.2465, 0.2465]], "relaxed_in": "r²SCAN", "starting_structure": "a calculated one from the Alexandria database"}, "ground_state": {"method": "r²SCAN", "program": "our DFT code", "energy_above_hull_meV_per_atom": 123, "magnetic_order": "antiferromagnetic"}, "notes_on_the_results": {"notes": ["The remaining notes are on the crystal's structure and ground state.", "In its magnetic order, a distortion strains the crystal by up to 2.1% and shifts atoms by up to 0.05 Å, which is averaged out in the structure that is given."]}, "run_times": {"this_property": ["Our DFT code, r²SCAN single point with density of states (16 atoms, 96 k-points, 490-point k-mesh for the density of states, spin-polarised): 3.0 min on 16 vCPUs (Intel Xeon)."]}}